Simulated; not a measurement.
{"formula": "CrRh3Pt12", "space_group": "P4/mmm", "property": "orbital make-up of the electronic states", "method": {"name": "r²SCAN, with Löwdin's projections of the states", "program": "our DFT code", "known_error": "In our tests on 61 crystals, our DFT code and VASP agreed within 0.05 eV on a centre and 1 point on a share nine times in ten, but another choice of orbitals often changes a share by 10 to 60% of itself, and typically moves a centre by 0.1 eV, or by 0.3 for an early metal's d and 0.7 for a metal's p."}, "notes": ["Our DFT code projects the states on free atoms' orbitals, made orthogonal by Löwdin's method, and our own script averages over energy, so counts and shares are approximate.", "A shell's centre is the mean energy of the middle 80% of its filled states, over all its element's atoms, and its marks are the means around their 10% and 90% points. Its count includes its share of the bonds, so a formally empty shell has one too.", "Energies are from the Fermi level, and states are counted down to −12 eV, or −17 for Cr 3d. A shell may have gaps between its marks, so its centre is a mean and needn't be a level. Weight in a distant band can pull a mark far out, and the centre too.", "Densities of states are of both spins, and are converged to about 5%, except beside narrow peaks and in dips. Those at the Fermi level are averaged over about 0.1 eV, so beside a steep edge they take in its tail.", "The rest of the states lies in shells that aren't named, such as most elements' outer s, or in no orbital, as between the atoms. Most metals' empty p shells aren't projected on, so their neighbours' counts and shares take in part of that weight.", "These states are calculated without spin–orbit coupling, which would split Pt 5d.", "The remaining notes are on the crystal's structure and ground state.", "r²SCAN puts the magnetic metals Cr, Fe and Co too low in energy beside many of their compounds, so one that has been made can seem unstable, most of all where that element is among its competing phases.", "r²SCAN can give a metal moments that are too large, or that the real one lacks, and can choose the wrong order."], "caution": "The crystal's structure or ground state is in some doubt; see the notes after the results.", "structure": {"cell": {"a": 3.901, "c": 15.679}, "sites": [["Cr", "1a", 0, 0, 0], ["Rh", "1b", 0, 0, 0.5], ["Rh", "2g", 0, 0, 0.2509], ["Pt", "1c", 0.5, 0.5, 0], ["Pt", "1d", 0.5, 0.5, 0.5], ["Pt", "2h", 0.5, 0.5, 0.2491], ["Pt", "4i", 0, 0.5, 0.1237], ["Pt", "4i", 0, 0.5, 0.3751]], "relaxed_in": "r²SCAN", "starting_structure": "a calculated one from the Alexandria database"}, "values": {"filled_shells": {"Cr 3d": {"electrons_per_atom": 4.9, "centre_eV": -2.18, "lower_mark_eV": -5.4, "upper_mark_eV": -0.4}, "Rh 4d": {"electrons_per_atom": 8.2, "centre_eV": -2.63, "lower_mark_eV": -5.8, "upper_mark_eV": -0.4}, "Pt 5d": {"electrons_per_atom": 8.9, "centre_eV": -3.65, "lower_mark_eV": -6.2, "upper_mark_eV": -0.9}}, "states_at_the_fermi_level_per_eV_per_atom": 1.33, "mean_states_per_eV_per_atom_in_ranges_from_the_fermi_level": {"−1.5 to 0 eV": 1.22, "−0.3 to 0 eV": 1.39, "0 to 0.3 eV": 1.31, "0 to 1.5 eV": 0.66}, "shares_at_the_fermi_level_percent": {"Pt 5d": 65, "Rh 4d": 24, "Cr 3d": 6, "the rest": 5}, "states_at_the_fermi_level_per_eV_per_atom_of_its_element": {"Cr 3d": 1.28, "Rh 4d": 1.74, "Pt 5d": 1.15}}, "ground_state": {"method": "r²SCAN", "program": "our DFT code", "energy_above_hull_meV_per_atom": 11, "magnetic_order": "ferrimagnetic"}, "notes_on_the_results": {"notes": ["Within 1.5 eV of the Fermi level the density of states, per eV and atom and averaged over about 0.1 eV, is highest (1.43) at −0.15 eV. Within 1.5 eV of the Fermi level it is lowest (0.25) at +1.25 eV.", "The remaining notes are on the crystal's structure and ground state.", "The ground state leaves out spin–orbit coupling, which is strong on Rh, and can change or remove the moments, and with them the order and any gap."]}, "run_times": {"this_property": ["Our DFT code, r²SCAN single point with density of states, 2 runs (16 atoms, 1,445-point k-mesh for the density of states, spin-polarised): 95 s (784 k-points) and 2.0 min (243 k-points) on 16 vCPUs."]}}